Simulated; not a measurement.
{"formula": "Ba2Ag2Se3", "space_group": "C2/m", "property": "electric field gradients and quadrupole couplings", "method": {"name": "r²SCAN+rVV10", "program": "dft", "known_error": "In our tests on 74 crystals, 83 quadrupole couplings of various elements lay typically 10% from the measured ones, and within 25% four times in five, though small ones can be far off."}, "notes": ["The gradients are for atoms at rest. Vzz is the tensor's principal value of largest size. A coupling is the size of eQVzz/h, for the isotope's tabulated quadrupole moment Q (Stone, IAEA, INDC(NDS)-0833, 2021). A site's number counts its element's sites in the structure's order.", "The remaining notes are on the crystal's structure and ground state.", "r²SCAN+rVV10 puts Cu's and Ag's filled d levels too high, so such a compound's gap is typically 0.6 to 1.1 eV too narrow, and can close."], "caution": "Some of these results are doubtful; see the notes after them.", "structure": {"cell": {"a": 16.231, "b": 4.383, "c": 12.949, "beta": 121.57}, "sites": [["Ag", "4i", 0.0391, 0, 0.3316], ["Ag", "4i", 0.4132, 0, 0.3312], ["Ba", "4i", 0.2637, 0, 0.6593], ["Ba", "4i", 0.4007, 0, 0.0452], ["Se", "4i", 0.0861, 0, 0.1593], ["Se", "4i", 0.1644, 0, 0.8208], ["Se", "4i", 0.387, 0, 0.5233]], "relaxed_in": "r²SCAN+rVV10", "starting_structure": "a calculated one from the Alexandria database"}, "values": {"sites": {"Ag1": {"Vzz_1e21_V_per_m2": -2.33, "asymmetry": 0.89}, "Ag2": {"Vzz_1e21_V_per_m2": 2.8, "asymmetry": 0.62}, "Ba1": {"Vzz_1e21_V_per_m2": -1.69, "asymmetry": 0.48, "Vzz_axis": "at 44° to its shortest bond (to Se)", "isotope": "137Ba", "quadrupole_coupling_size_MHz": 9.65, "highest_NQR_line_MHz": 5.01}, "Ba2": {"Vzz_1e21_V_per_m2": 1.81, "asymmetry": 0.6, "Vzz_axis": "at 62° to its shortest bond (to Se)", "isotope": "137Ba", "quadrupole_coupling_size_MHz": 10.3, "highest_NQR_line_MHz": 5.45}, "Se1": {"Vzz_1e21_V_per_m2": 12.3, "asymmetry": 0.47}, "Se2": {"Vzz_1e21_V_per_m2": -12.6, "asymmetry": 0.6}, "Se3": {"Vzz_1e21_V_per_m2": 7.2, "asymmetry": 0.51}}}, "ground_state": {"method": "r²SCAN+rVV10", "program": "dft", "energy_above_hull_meV_per_atom": 24, "magnetic_order": "none"}, "notes_on_the_results": {"notes": ["Where the asymmetry is near 1, Vzz's sign and axis say little."]}, "run_times": {"this_property": ["r²SCAN+rVV10 single point with electric field gradients (14 atoms, 108 k-points): 16 s on 16 vCPUs (AMD EPYC)."]}}